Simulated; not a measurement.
{"formula": "SrO", "space_group": "Fm-3m", "property": "the electronic and static permittivities, Born charges and optical vibrations at Γ", "method": {"name": "the dielectric response, starting from the crystal as relaxed in PBE", "program": "our DFT code", "run_in": "PBE", "as_run": ["Our DFT code calculated the response to a field and the vibrations at Γ by perturbation theory in PBE, for the relaxed crystal."], "by_quantity": ["birefringence: PBE, of the electrons alone, at long wavelengths; in size", "refractive index: PBE, of the electrons alone, at long wavelengths"], "in_general": "Perturbation theory gives the electronic permittivity and, except in most magnets, the Born charges. Where it can't take the ground state's functional, another stands in. Harmonic vibrations give the ions' part. Against measurements, r²SCAN's electronic permittivity was typically 5% off (HSE06's 2%), at worst 31% high or 66% low, and the top frequency 3%. Across 120 crystals, r²SCAN's static permittivity was typically 4% off below 20, and 21% above. Our DFT code gives the electrons' response and force constants. A repeat uses VASP. Our own scripts take slopes where runs give only forces or Berry phases, impose symmetry and sum rules, find the modes, and apply Gonze and Lee's formulas."}, "notes": ["Our DFT code calculated the response to a field and the vibrations at Γ by perturbation theory in PBE, for the relaxed crystal."], "structure": {"cell": {"a": 5.195}, "sites": [["Sr", "4a", 0, 0, 0], ["O", "4b", 0.5, 0.5, 0.5]], "relaxed_in": "PBE", "starting_structure": "a measured one from the Crystallography Open Database"}, "values": {"electronic_permittivity": 3.79, "static_permittivity": 20.9, "refractive_index": 1.946, "birefringence": 0, "lowest_optical_vibration_at_Γ_in_cm⁻¹": 189, "highest_vibration_at_Γ_without_the_longitudinal_shift_in_cm⁻¹": 189, "highest_vibration_at_Γ_with_the_longitudinal_shift_in_cm⁻¹": 446}, "notes_on_the_results": {"notes": ["Electronic permittivity ε∞, with the ions held: 3.79. Well below the gap and above the vibrations, the mean gives a refractive index of 1.946.", "Born charges in e, as means over directions: Sr +2.44, O −2.44.", "Static permittivity, with the ions free and the cell held: 20.9. The ions' part comes from the vibration at 189 cm⁻¹, whose kinetic energy is 85% O and 15% Sr.", "Optical vibrations at Γ, without the longitudinal shift, in cm⁻¹: 189* (×3). Those marked * are infrared-active. With the field that a long polar wave brings, the highest frequency in any direction is 446 cm⁻¹."]}, "run_times": {"this_calculation": ["Our DFT code, PBE DFPT Γ-point phonons, permittivity and Born charges with their ground state (2 atoms, 6×6×6 k-mesh, 6×6×6 k-mesh for the field's response in a reduced basis): 4 s on 4 vCPUs (Intel Xeon)."]}}